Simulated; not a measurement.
{"formula": "Zr0.25Hf0.75Ge2", "space_group": "Cmcm", "property": "random alloy", "of": {"alloy": "Zr1-xHfxGe2", "x": 0.75}, "method": {"name": "r²SCAN on a special quasirandom cell of 60 atoms, at 0 K and without the entropy of mixing", "program": "The DFT code, and icet 4.0 for the arrangement", "known_error": "We have no test on such alloys, and in our tests on eight alloys of two metals, the mixing energy missed the measured or fitted one by 17 meV per atom on average, and by 48 in Cu–Au."}, "notes": ["Neither end member was found to have moments, and the cell was calculated without spin.", "The distances are means over each shared site's 10 nearest atoms.", "The formation energy is relative to hcp Hf, ω-Zr (lower in r²SCAN than its usual form) and diamond Ge."], "values": {"mixing_energy_meV_per_atom": -0.1, "interaction_parameter_eV_per_shared_site": -0.002, "formation_energy_eV_per_atom": -0.516, "density_g_per_cm3": 9.33, "volume_Å3_per_atom": 17.91, "volume_above_vegards_law_percent": 0.0, "mean_nearest_neighbour_distances_Å": {"Zr–Ge": 2.89, "Hf–Ge": 2.88}}, "structure": {"cell": {"a": 3.796, "b": 15.069, "c": 3.757}, "sites": [[{"Zr": 0.25, "Hf": 0.75}, "4c", 0, 0.1061, 0.25], ["Ge", "4c", 0, 0.4411, 0.25], ["Ge", "4c", 0, 0.7498, 0.25]], "relaxed_in": "r²SCAN", "starting_structure": "one between the relaxed ZrGe2 and HfGe2, both begun in the structure of ZrGe2, which is a measured one from the Crystallography Open Database"}, "ground_state": {"method": "r²SCAN", "program": "dft", "energy_above_hull_meV_per_atom": 0}, "notes_on_the_results": {"notes": ["The mixing energy takes the end members on the cell's own k-points, and would be −0.1 meV per atom with them on their usual meshes. In our tests on small cells of metals, the k-points left errors of up to 4 meV per atom in the mixing energy.", "The structure is the supercell's average, in ZrGe2's symmetry, and the atoms lie up to 0.03 Å from its sites. A learned potential took the relaxation's first steps, and DFT finished it."]}, "run_times": {"this_property": ["r²SCAN single point, 5 runs (6 atoms): from 6 s (270 k-points, light settings) to 12 s (800 k-points) on 4 vCPUs (AMD EPYC), summing to 43 s.", "r²SCAN relaxation (6 atoms, 360 k-points, 6 steps): 14 s on 4 vCPUs (AMD EPYC).", "r²SCAN single point with band energies, 2 runs (6 atoms, 432 k-points): 8 s (bands at 302 k-points) and 11 s (bands at 1,074 k-points) on 16 vCPUs (AMD EPYC).", "r²SCAN single point with band energies, 2 runs (6 atoms, 432 k-points): 6 s (bands at 24 k-points) and 6 s (bands at 18 k-points) on 4 vCPUs (AMD EPYC).", "The learned potential PET-MAD, first guess at the structure, which DFT may not use (6 atoms): 14 s on 4 vCPUs (AMD EPYC).", "r²SCAN single point, 6 runs (6 atoms): from 7 s (100 k-points, spin-polarised) to 21 s (800 k-points) on 4 vCPUs (AMD EPYC), summing to 83 s.", "r²SCAN single point (60 atoms, 80 k-points): 3.5 min on 16 vCPUs (AMD EPYC).", "r²SCAN relaxation (6 atoms, 384 k-points, 5 steps): 21 s on 4 vCPUs (AMD EPYC).", "r²SCAN relaxation, 2 runs (5 steps): 11 s (6 atoms, 800 k-points) and 3.2 min (60 atoms, 36 k-points) on 16 vCPUs (AMD EPYC).", "r²SCAN single point with band energies (6 atoms, 448 k-points, bands at 330 k-points): 9 s on 16 vCPUs (AMD EPYC).", "The learned potential PET-MAD, relaxations of the shaken end members, with the choice of their supercell, 2 runs: 34 s (60 atoms) and 47 s (90 atoms) on 4 vCPUs (AMD EPYC).", "HSE06 single point with band energies, 2 runs (6 atoms, 189 k-points, bands at 9 k-points): 21 to 23 s each on 16 vCPUs (AMD EPYC).", "icet and the learned potential PET-MAD, search for a special quasirandom structure, and its relaxation to start DFT from (60 atoms): 26 s on 4 vCPUs (AMD EPYC).", "Together these used 2.5 vCPU-hours.", "Its runs, timed or not, include those on its pure end members."]}}